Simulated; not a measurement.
{"formula": "AgCuZnGeTe4", "space_group": "I-4", "property": "optical response and colour of a metal", "method": {"name": "r²SCAN+rVV10", "program": "dft", "known_error": "In our tests on 21 metals, its reflectance near 633 nm missed the measured one by 4 percentage points in the median, but by 19 to 28 in copper, TiN and AuAl₂, and in an earlier test by 38 in VN."}, "notes": ["The spectrum is that of independent particles, without local fields or spin–orbit coupling. The free electrons' damping isn't calculated, but taken as 0.1 eV. The transitions between bands are smeared by 0.1 eV, and their lifetimes, which would smooth peaks and dips, are left out.", "A reflectance is a flat surface's at normal incidence, and the colour is that of its mirror reflection in daylight. They and ε are means over polarisations. The film is free-standing and has that mean ε, and the sunlight is AM1.5G. The sphere is far smaller than the wavelength, and a value for a range is a mean over photon energy. The dip is the lowest clear local minimum from 390 to 750 nm, and its place is only rough.", "The remaining notes are on the crystal's structure and ground state.", "r²SCAN+rVV10 puts Cu's and Ag's filled d levels too high, so such a compound's gap is typically 0.6 to 1.1 eV too narrow, and can close."], "caution": "Some of these results are doubtful; see the notes after them.", "values": {"unscreened_plasma_energy_of_free_electrons_eV": null, "polarisation_of_plasmon_and_onset": "none, as they are those of the mean ε", "lowest_plasmon_eV": null, "interband_onset_eV": null, "reflectance_percent": {"450 nm": 33, "550 nm": 30, "633 nm": 27, "650 nm": 27}, "permittivity_at_633_nm": {"ε1": 8.6, "ε2": 4.0}, "dip_in_reflectance": {"wavelength_nm": 650, "reflectance_percent": 27}, "interband_ε2": {"0.5 eV": 5.0, "0.75 eV": 7.4, "1 eV": 8.9, "1.25 eV": 8.3, "1.5 eV": 6.0, "2 eV": 3.9, "3 eV": 8.0, "5 eV": 9.7}, "colour_CIELAB": {"L*": 62, "a*": -2, "b*": -4, "C*": 5}, "sunlight_absorbed_by_an_opaque_piece_percent": 68, "daylight_through_a_10_nm_film_percent": 55, "width_of_hyperbolic_range_eV": 0.0, "absorption_of_a_small_sphere_in_water_um2_per_um3": {"400 to 700 nm": 7.2, "700 to 1350 nm": 4.9}, "mean_interband_ε2_from_800_to_2500_nm": 7.5}, "structure": {"cell": {"a": 6.098, "c": 12.204}, "sites": [["Ag", "2a", 0, 0, 0], ["Cu", "2b", 0, 0, 0.5], ["Zn", "2c", 0, 0.5, 0.25], ["Ge", "2d", 0, 0.5, 0.75], ["Te", "8g", 0.2345, 0.2393, 0.6236]], "relaxed_in": "r²SCAN+rVV10", "starting_structure": "a calculated one from the Open Quantum Materials Database"}, "ground_state": {"method": "r²SCAN+rVV10", "program": "dft", "energy_above_hull_meV_per_atom": 25, "magnetic_order": "none"}, "notes_on_the_results": {"notes": ["In this method it is a semimetal, whose few free carriers depend on how the Fermi level is smeared. Their plasma energy comes out about 0.5 eV, which is too rough to count as a value, and the plasmon gets none either.", "Up to 8 eV, the mean ε₂ of the transitions between bands has local peaks of 9.4 at 1.0 eV and 12 at 4.2 eV. It is already over 1 at 0.3 eV, the lowest energy that is looked at, so no onset is given.", "The absorption of a small sphere of it in water has no strong, clear peak between 0.5 and 5 eV, but rises to 47 μm² per μm³ by 5 eV. The sphere's plasmon needs ε₁ near −3.5 and a small ε₂.", "From 5.25 eV to 6.01 eV, ε₁ is negative for one polarisation and positive for another. But to count as hyperbolic it has to be larger in size than ε₂ in both, and no such range is 0.05 eV wide. Within that stretch it comes nearest at 5.36 eV, where ε is −0.55 + 9.1i across c and 1.5 + 7.9i along c."]}, "run_times": {"this_property": ["r²SCAN+rVV10 single point with independent-particle optics (8 atoms, 245 k-points, 62 empty bands): 29 min on 4 vCPUs (AMD EPYC)."]}}